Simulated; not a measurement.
{"formula": "K2Ag2PuS4", "space_group": "C2/m", "property": "refractive index and optical absorption", "method": {"name": "r²SCAN by independent particles, moved to HSE06's gap, without excitons, local fields, phonons or spin–orbit coupling", "program": "dft", "known_error": "We have no test on magnets, and in our tests on 54 other crystals with direct gaps over 1.2 eV, it missed the refractive index measured below the gap by 3% on average."}, "notes": ["In a magnet one shift for all transitions is crude, and those within an ion's own shell, which colour many such crystals, are missing. With Pu, spin–orbit coupling could lower the edge by anything from almost nothing to about 1.2 eV, and no value from this spectrum is corrected for that. If p, d or f levels of Pu form a band edge, spin–orbit coupling mixes them, which can brighten a weak or forbidden transition, though not one that parity forbids, and can shrink the spread between polarisations. r²SCAN misplaces the f levels of Pu, so the transitions from or to them are unreliable.", "Spin–orbit coupling, which is left out, splits a partly filled f shell, and may change the gap and this spectrum markedly.", "The onsets share the error of HSE06's gap. We have no test on such magnets, and in our tests on four magnetic dioxides of actinides HSE06 missed the measured gap by 0.3 eV on average.", "The remaining notes are on the crystal's structure and ground state.", "A partly filled 5f shell has several states in r²SCAN, and a calculation can end in one that is up to 0.1 eV per atom above the lowest, with another gap and another ranking of the magnetic orders.", "r²SCAN puts the filled 5f levels of plutonium too high and the empty ones too low, so the real gap may be much wider than r²SCAN's.", "r²SCAN can choose the wrong magnetic order, or give one to a crystal that really has none."], "caution": "The crystal's structure or ground state is in some doubt; see the notes after the results.", "values": {"refractive_index_at_long_wavelengths": 2.51, "electronic_permittivity": 6.3, "refractive_index_at_589_nm": 2.15, "refractive_index_at_589_nm_by_polarisation": {"at 9° from a": 1.95, "along b": 2.12, "nearly perpendicular to the ab plane": 2.43}, "birefringence_at_long_wavelengths": 0.445, "birefringence_at_589_nm": 0.481, "abbe_number": null, "onset_of_direct_absorption_at_1_per_μm_eV": 1.45, "onset_above_band_gap_eV": 0.29, "onset_of_direct_absorption_at_10_per_μm_eV": 1.59, "direct_absorption_at_589_nm_per_μm": 12, "efficiency_of_an_ideal_solar_cell_0.5_μm_thick_by_direct_absorption_percent": 24.8}, "structure": {"cell": {"a": 14.947, "b": 4.109, "c": 7.634, "beta": 110.82}, "sites": [["K", "4i", 0.1358, 0, 0.5665], ["Ag", "4i", 0.3198, 0, 0.02], ["Pu", "2a", 0, 0, 0], ["S", "4i", 0.1927, 0, 0.1945], ["S", "4i", 0.4912, 0, 0.2351]], "relaxed_in": "r²SCAN", "starting_structure": "a calculated one from the Alexandria database"}, "ground_state": {"method": "r²SCAN", "program": "dft", "energy_above_hull_meV_per_atom": 0, "magnetic_order": "antiferromagnetic", "kind_of_order_is_decided_in_this_method": false}, "notes_on_the_results": {"notes": ["Every transition is moved up by 0.64 eV, which makes the least direct gap 1.35 eV, as in HSE06. The band gap in HSE06 is 1.16 eV, and without phonons nothing is absorbed between the two.", "The transition across r²SCAN's least direct gap is forbidden or nearly so: its Kane energy 2|p|²/m is under 0.01 eV. The first transition at that point whose mean Kane energy is 1 eV or more lies 2.19 eV higher.", "Some polarisation reaches 1 per μm at 1.43 eV, and at 1.76 eV all of them do, a spread of 0.33 eV. The first polarisation lies along b and the last nearly perpendicular to the ab plane, 90° apart.", "Up to 8 eV, the mean ε₂, smoothed by 0.1 eV, has peaks of 3.8 at 1.7 eV, 5.1 at 4.5 eV and 5.6 at 7.0 eV.", "Light of 589 nm lies above the direct gap, so the index there is the real part of a complex one, which we haven't tested and which can change fast with the wavelength. The mean index doesn't rise from 656 nm to 486, where it is 2.50 and 2.45, so it has no Abbe number.", "Sunlight (AM1.5G) offers 41.7 mA/cm² above the band gap of 1.16 eV, of which a film 500 nm thick on a mirror, with no reflection at its front, absorbs 31.2 by direct transitions. With only the radiative loss of a perfect absorber with that gap, a film's efficiency would be 24.8%.", "The remaining notes are on the crystal's structure and ground state.", "The ground state's moments on plutonium are the spins alone, without the orbital moments that spin–orbit coupling brings. The real moments on plutonium, and their order, may be quite different, or they may vanish.", "The magnetic order is undecided, since the lowest states are too close to rank with confidence."]}, "run_times": {"this_property": ["HSE06 single point with band energies (18 atoms, 25 k-points, bands at 5 k-points, spin-polarised): 7.0 min on 16 vCPUs (AMD EPYC).", "PBEsol+U single point, 2 runs (18 atoms, 12 k-points, spin-polarised): 27 to 49 s each on 4 vCPUs (Intel Xeon).", "PBEsol+U search for the lowest filling of the orbitals (18 atoms, 12 k-points, spin-polarised, light settings): 7.5 min on 4 vCPUs (Intel Xeon).", "HSE06 single point with band energies, with its SCF unconverged, 2 runs (18 atoms, 25 k-points, bands at 5 k-points, spin-polarised): 4.6 to 6.1 min each on 16 vCPUs.", "r²SCAN single point with independent-particle optics, 2 runs (18 atoms, 120 k-points, spin-polarised): 55 s (1 k-point for the optics, 51 empty bands) and 59 min (105 empty bands, k·p interpolation between the k-points) on 16 vCPUs.", "Together these used 21 vCPU-hours."]}}